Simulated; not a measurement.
{"formula": "C22H24O16Sm2", "space_group": "P-1", "property": "orbital make-up of the electronic states", "method": {"name": "r²SCAN+rVV10, with Löwdin's projections of the states", "program": "our DFT code", "known_error": "In our tests on 61 crystals, our DFT code and VASP agreed within 0.05 eV on a centre and 1 point on a share nine times in ten, but another choice of orbitals often changes a share by 10 to 60% of itself, and typically moves a centre by 0.1 eV, or by 0.3 for an early metal's d and 0.7 for a metal's p."}, "notes": ["Our DFT code projects the states on free atoms' orbitals, made orthogonal by Löwdin's method, and our own script averages over energy, so counts and shares are approximate.", "A shell's centre is the mean energy of the middle 80% of its filled states, over all its element's atoms, and its marks are the means around their 10% and 90% points. Its count includes its share of the bonds, so a formally empty shell has one too.", "What a shell has below the lowest energy that is counted, as in the 2s bands of N, O and F, is left out, so its count can be short.", "Energies are from the valence-band top, and states are counted down to −12 eV. A shell may have gaps between its marks, so its centre is a mean and needn't be a level. Weight in a distant band can pull a mark far out, and the centre too.", "The shares of the highest filled and the lowest empty state are means over any states that are degenerate with them. Those within 0.3 eV can differ, since a flatter band nearby can outweigh that state.", "The rest of the states lies in shells that aren't named, such as most elements' outer s, or in no orbital, as between the atoms. Most metals' empty p shells aren't projected on, so their neighbours' counts and shares take in part of that weight.", "The d shell of Sm is wide enough to take in part of the neighbours' states, so its weight in the filled states can be too high.", "The remaining notes are on the crystal's structure and ground state.", "Sm is calculated as trivalent, with its 4f electrons held in the core, so their moment and levels are left out. Its PAW file is pslibrary's, regenerated with an added f projector that was set by agreement with VASP.", "Sm's empty 4f level may really lie below the conduction band, and narrow the gap.", "The gap in r²SCAN+rVV10 is usually too narrow, unless a real 4f level lies inside it."], "caution": "The crystal's structure or ground state is in some doubt; see the notes after the results.", "values": {"filled_shells": {"Sm 5d": {"electrons_per_atom": 1.1, "centre_eV": -3.79, "lower_mark_eV": -7.4, "upper_mark_eV": -1.0}, "H 1s": {"electrons_per_atom": 0.6, "centre_eV": -5.29, "lower_mark_eV": -9.1, "upper_mark_eV": -2.2}, "C 2p": {"electrons_per_atom": 2.6, "centre_eV": -4.42, "lower_mark_eV": -8.9, "upper_mark_eV": -0.7}, "O 2p": {"electrons_per_atom": 4.8, "centre_eV": -3.19, "lower_mark_eV": -7.3, "upper_mark_eV": -0.7}}, "shares_within_0.3_eV_of_the_valence_band_top_percent": {"O 2p": 61, "C 2p": 36, "the rest": 2}, "shares_within_0.3_eV_of_the_conduction_band_bottom_percent": {"C 2p": 78, "O 2p": 16, "Sm 5d": 1, "H 1s": 1, "the rest": 4}, "shares_of_the_highest_filled_state_percent": {"C 2p": 56, "O 2p": 42, "the rest": 1}, "shares_of_the_lowest_empty_state_percent": {"C 2p": 78, "O 2p": 15, "Sm 5d": 2, "H 1s": 1, "the rest": 4}}, "structure": {"cell": {"a": 6.776, "b": 10.096, "c": 10.38, "alpha": 90.84, "beta": 107.31, "gamma": 111.99}, "sites": [["Sm", "2i", 0.2417, 0.4107, 0.0795], ["H", "2i", 0.0734, 0.667, 0.6853], ["H", "2i", 0.0868, 0.8587, 0.1273], ["H", "2i", 0.0937, 0.8661, 0.3456], ["H", "2i", 0.1136, 0.4016, 0.5682], ["H", "2i", 0.1383, 0.5939, 0.4178], ["H", "2i", 0.2143, 0.7519, 0.122], ["H", "2i", 0.2354, 0.8406, 0.5888], ["H", "2i", 0.224, 0.121, 0.9878], ["H", "2i", 0.3272, 0.655, 0.6776], ["H", "2i", 0.3596, 0.3252, 0.4522], ["H", "2i", 0.4313, 0.0562, 0.7645], ["H", "2i", 0.4215, 0.2361, 0.9502], ["C", "2i", 0.0224, 0.4711, 0.5683], ["C", "2i", 0.1614, 0.5954, 0.6875], ["C", "2i", 0.1228, 0.1127, 0.2377], ["C", "2i", 0.1839, 0.9607, 0.4227], ["C", "2i", 0.194, 0.543, 0.8234], ["C", "2i", 0.2172, 0.097, 0.3837], ["C", "2i", 0.2623, 0.9465, 0.5591], ["C", "2i", 0.3324, 0.219, 0.4819], ["C", "2i", 0.3735, 0.0677, 0.6577], ["C", "2i", 0.4101, 0.2046, 0.6191], ["C", "2i", 0.4709, 0.6642, 0.278], ["O", "2i", 0.0389, 0.0051, 0.1479], ["O", "2i", 0.0619, 0.5368, 0.8893], ["O", "2i", 0.0686, 0.7589, 0.1023], ["O", "2i", 0.1315, 0.2373, 0.2138], ["O", "2i", 0.3488, 0.2153, 1.0206], ["O", "2i", 0.3515, 0.5002, 0.8739], ["O", "2i", 0.4146, 0.6784, 0.1505], ["O", "2i", 0.4221, 0.5412, 0.3137]], "relaxed_in": "r²SCAN+rVV10", "starting_structure": "a measured one from the Crystallography Open Database"}, "ground_state": {"method": "r²SCAN+rVV10", "program": "our DFT code", "energy_above_hull_meV_per_atom": 113, "magnetic_order_without_4f_moments": "none"}, "notes_on_the_results": {"notes": ["The remaining notes are on the crystal's structure and ground state.", "The crystal's relaxation moved far from the starting structure.", "Its volume ends 5% smaller than in the measured structure from which it began. The calculation leaves out thermal and zero-point expansion."]}, "run_times": {"this_property": ["Our DFT code, r²SCAN+rVV10 single point with density of states (64 atoms, 36 k-points, 324-point k-mesh for the density of states): 3.2 min on 16 vCPUs (AMD EPYC)."]}}